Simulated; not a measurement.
{"formula": "Zr8CuAl2", "space_group": "P4/mmm", "property": "electric field gradients and quadrupole couplings", "method": {"name": "r²SCAN", "program": "dft", "known_error": "In our tests on 74 crystals, 83 quadrupole couplings of various elements lay typically 10% from the measured ones, and within 25% four times in five, though small ones can be far off."}, "notes": ["The gradients are for atoms at rest. Vzz is the tensor's principal value of largest size. A coupling is the size of eQVzz/h, for the isotope's tabulated quadrupole moment Q (Stone, IAEA, INDC(NDS)-0833, 2021). A site's number counts its element's sites in the structure's order."], "caution": "Some of these results are doubtful; see the notes after them.", "structure": {"cell": {"a": 4.357, "c": 12.21}, "sites": [["Zr", "2e", 0, 0.5, 0.5], ["Zr", "2g", 0, 0, 0.3192], ["Zr", "4i", 0, 0.5, 0.1411], ["Cu", "1c", 0.5, 0.5, 0], ["Al", "2h", 0.5, 0.5, 0.3158]], "relaxed_in": "r²SCAN", "starting_structure": "a calculated one from the Alexandria database"}, "values": {"sites": {"Zr1": {"Vzz_1e21_V_per_m2": 2.38, "asymmetry": 0.13, "isotope": "91Zr", "quadrupole_coupling_size_MHz": 10.1, "highest_NQR_line_MHz": 3.03}, "Zr2": {"Vzz_1e21_V_per_m2": -1.72, "asymmetry": 0.0, "isotope": "91Zr", "quadrupole_coupling_size_MHz": 7.31, "highest_NQR_line_MHz": 2.19}, "Zr3": {"Vzz_1e21_V_per_m2": 5.19, "asymmetry": 0.89, "isotope": "91Zr", "quadrupole_coupling_size_MHz": 22.1, "highest_NQR_line_MHz": 5.95}, "Cu": {"Vzz_1e21_V_per_m2": -3.46, "asymmetry": 0.0, "Vzz_axis": "along c", "isotope": "63Cu", "quadrupole_coupling_size_MHz": 18.4, "highest_NQR_line_MHz": 9.19}, "Al": {"Vzz_1e21_V_per_m2": -0.01}}}, "ground_state": {"method": "r²SCAN", "program": "dft", "energy_above_hull_meV_per_atom": 93, "magnetic_order": "none"}, "notes_on_the_results": {"notes": ["By Löwdin's projections, Cu's d orbitals hold 9.64 electrons, and dxy + dx²−y² − (dxz + dyz)/2 − dz² is 0.00, with z along the axis of Vzz. These counts move charge from anions to cations, so they compare only between sites with like neighbours, and to about 0.03 electron. A positive imbalance makes Vzz more positive, but uneven p orbitals, which aren't counted, often outweigh it.", "At Zr1, Zr2, Zr3 and Al, a coarser mesh of k-points may change the gradient by up to a quarter, or by 0.04 × 10²¹ V/m² where it is small.", "At Al the asymmetry comes out as 0.00, and 27Al's coupling and highest NQR line as 0.044 and 0.013 MHz. Only Vzz is given as a value, and it shows only that the gradient is near zero, since in a metal so small a one may be mostly the k-mesh's noise.", "Where the asymmetry is near 1, Vzz's sign and axis say little."]}, "run_times": {"this_property": ["r²SCAN single point with electric field gradients (11 atoms, 864 k-points): 10 s on 16 vCPUs (AMD EPYC).", "r²SCAN single point with electric field gradients (11 atoms, 384 k-points): 33 s on 4 vCPUs (Intel Xeon).", "r²SCAN single point (11 atoms, 384 k-points): 47 s on 4 vCPUs (Intel Xeon).", "Together these used 8.0 vCPU-minutes."]}}